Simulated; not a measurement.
{"formula": "Ca2GaGe3", "space_group": "Cm", "property": "Bader charges", "method": {"name": "r²SCAN, with Bader's analysis of the density", "program": "our DFT code", "known_error": "In our tests on over 100 crystals, our DFT code's and VASP's mean charges of an element differed by 0.01 e in the median, and by about 0.3 e at most, in perchlorates, where our DFT code's match a calculation with all the electrons."}, "notes": ["Sites are numbered by element in the order of the structure's list, and are given only where an element's atoms differ by 0.05 e or more.", "A Bader charge is not an oxidation state: in a salt it's usually smaller, and in an alloy it also counts how the atoms share the space.", "Our own script averages the atoms' charges, and gives any maximum of the density on a bond between two like atoms of a non-metal or metalloid to those atoms.", "Electrons between the atoms, as in an electride, count as an atom's unless the density has a maximum there."], "structure": {"cell": {"a": 11.164, "b": 4.13, "c": 7.103, "beta": 127.23}, "sites": [["Ca", "2a", 0, 0, 0], ["Ca", "2a", 0.1254, 0, 0.6327], ["Ga", "2a", 0.4024, 0, 0.2285], ["Ge", "2a", 0.3963, 0, 0.6028], ["Ge", "2a", 0.7149, 0, 0.4019], ["Ge", "2a", 0.7343, 0, 0.0374]], "relaxed_in": "r²SCAN", "starting_structure": "a calculated one from the Alexandria database"}, "values": {"mean_charges_e": {"Ca": 1.35, "Ga": -0.29, "Ge": -0.8}, "charges_of_unlike_sites_e": {"Ge1": -0.82, "Ge2": -0.66, "Ge3": -0.93}, "mean_basin_volumes_Å3": {"Ca": 14.4, "Ga": 22.1, "Ge": 26.5}}, "ground_state": {"method": "r²SCAN", "program": "our DFT code", "energy_above_hull_meV_per_atom": 140, "magnetic_order": "none"}, "run_times": {"this_property": ["Our DFT code, r²SCAN single point with Bader charges (6 atoms, 672 k-points): 44 s on 4 vCPUs (AMD EPYC)."]}}